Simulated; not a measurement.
{"formula": "SrMgPd2Zn2", "space_group": "P-3m1", "property": "Bader charges", "method": {"name": "r²SCAN, with Bader's analysis of the density", "program": "our DFT code", "known_error": "In our tests on over 100 crystals, our DFT code's and VASP's mean charges of an element differed by 0.01 e in the median, and by about 0.3 e at most, in perchlorates, where our DFT code's match a calculation with all the electrons."}, "notes": ["A Bader charge is not an oxidation state: in a salt it's usually smaller, and in an alloy it also counts how the atoms share the space.", "Our own script averages the atoms' charges, and gives any maximum of the density on a bond between two like atoms of a non-metal or metalloid to those atoms.", "Electrons between the atoms, as in an electride, count as an atom's unless the density has a maximum there."], "structure": {"cell": {"a": 4.398, "c": 7.226}, "sites": [["Sr", "1a", 0, 0, 0], ["Mg", "1b", 0, 0, 0.5], ["Pd", "2d", "1/3", "2/3", 0.3231], ["Zn", "2d", "1/3", "2/3", 0.6874]], "relaxed_in": "r²SCAN", "starting_structure": "a calculated one from the Alexandria database"}, "values": {"mean_charges_e": {"Sr": 1.4, "Mg": 1.57, "Pd": -1.3, "Zn": -0.18}, "mean_basin_volumes_Å3": {"Sr": 20.7, "Mg": 6.1, "Pd": 27.9, "Zn": 19.2}}, "ground_state": {"method": "r²SCAN", "program": "our DFT code", "energy_above_hull_meV_per_atom": 17, "magnetic_order": "none"}, "run_times": {"this_property": ["Our DFT code, r²SCAN single point with Bader charges (6 atoms, 847 k-points): 15 s on 4 vCPUs (AMD EPYC)."]}}